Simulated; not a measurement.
{"formula": "Y8Sn5Sb", "space_group": "I-4", "property": "barrier to an atom's migration", "of": {"atom": "Y", "mechanism": "vacancy", "path": "the easiest"}, "method": {"name": "r²SCAN in a supercell, on paths from nudged elastic bands in the learned potential PET-OMat", "program": "The DFT code, with UPET 0.3.1 and ASE 3.30 for the paths", "known_error": "For vacancies in eight pure metals in our tests, plain r²SCAN missed measured barriers by 0.12 eV on average."}, "notes": ["The barrier is the least energy, above the lowest form of one isolated vacancy, at which the hops that were found join into an endless path. The energy to make the vacancy, its binding to other defects, and zero-point motion are left out.", "The supercell has 56 atoms and repeats every 13.1 Å, with the crystal's lattice held. The vacancy is neutral, since the crystal is a metal.", "The potential's own figures and the size corrections come from structures that the learned potential PET-OMat relaxed and DFT didn't. The potential was trained on PBE.", "Each energy has its own size correction, for the strain between the defect and its periodic copies, which the potential finds in a cell of 280 atoms.", "PET-OMat takes no spins as input, and learned mostly from parallel ones.", "An element's sites are numbered in the order in which the structure lists them.", "The search follows a limited number of forms and hops, and can miss a lower path.", "Fixed settings of the search for hops, unless a run says otherwise: BFGS relaxes the defect's forms to 0.015 eV/Å or for 150 steps, whichever comes first. Each hop is first relaxed halfway along, in up to 5 of the roomiest ways past the atoms in between. Only hops that may bear on a barrier, and a few more, get a band, by one of those ways. Another way gets one only if its middle lies below that band's top, so a lower way can be missed. A band starts with 5 to 9 images between its ends, and has springs of 1 eV/Å² and the improved tangent. FIRE moves it to 0.3 eV/Å or for 25 steps, and then, with its top image climbing and looser limits for the others, to 0.04 eV/Å or for 80 steps. A band that passes a resting place is split there. A top image that hasn't settled is then moved on its own, by BFGS. A hop is given up if its ends relax to other places, if over 0.12 eV/Å is left on its top image, or if an atom jumps over 2.2 Å between images. In a larger cell BFGS relaxes each form and saddle to 0.01 eV/Å or for 110 steps, with a saddle kept from moving along its unstable mode, or along its band if none is found. It counts as lost there if its fastest atom's distance to one of its 4 nearest neighbours changes by over 0.3 Å. Any band still running 120 minutes into the search is stopped, and so is any relaxation at 180 minutes.", "Fixed settings of the denser bands in PET-OMat: up to 12 hops that still have no saddle, and may decide the easiest path or the barrier that was asked for, get such bands from two starts, and keep the lower. Those have 7 to 35 images between their ends, whatever number the run has set, and springs of 5 eV/Å². FIRE moves them whole for up to 250 steps, and only then do their top images climb, by BFGS. They are given up 220 minutes into the search, and in this potential the search's other two limits on time are 180 minutes longer than usual.", "Fixed settings of DFT's correction of a hop: it takes up to 10 quasi-Newton steps, which start from the potential's force constants and move no atom over 0.2 Å. They end once the next is predicted to change the energy by under 0.02 eV, or 0.06 after the last that is allowed, and that change is added. A saddle whose first forces reach 0.15 eV/Å (rms) is also tested by a step off it, if any step is left.", "The values leave out spin–orbit coupling."], "caution": "The crystal's structure or ground state is in some doubt; see the notes after the results.", "structure": {"cell": {"a": 9.282, "c": 9.286}, "sites": [["Y", "8g", 0.0705, 0.1787, 0.3045], ["Y", "8g", 0.0713, 0.3197, 0.9439], ["Sn", "2a", 0, 0, 0], ["Sn", "8g", 0.1256, 0.2501, 0.6241], ["Sb", "2c", 0, 0.5, 0.25]], "relaxed_in": "r²SCAN", "starting_structure": "a calculated one from the Alexandria database"}, "values": {"barrier_eV": 0.69, "path_crosses_the_crystal": "in the (1 −1 0) plane", "hops_calculated_in_DFT": [{"between": "Y1 and Y2", "length_Å": 3.6, "direction": "in the bc plane", "saddle_above_the_lowest_form_eV": 0.68}, {"between": "Y1 and Y2", "length_Å": 3.57, "saddle_above_the_lowest_form_eV": 0.69}], "energy_above_the_lowest_form_eV": {"Y1": 0.0, "Y2": 0.02}, "neighbours_of_the_moving_atom": {"at_the_limiting_saddle": "3 Sn at 2.93 to 3.21 Å, 1 more Sn at 3.48 Å and 1 Sb at 3.51 Å", "nearest_other_atom_there": "Y at 3.79 Å", "nearest_Sn_there_had_they_not_moved": "2.60 to 3.18 Å", "nearest_Sn_when_it_is_on_its_lattice_site": "5 at 3.08 to 3.35 Å"}, "size_correction_in_the_barrier_eV": -0.04, "by_the_learned_potential_alone": {"barrier_eV": 0.62, "energies_along_the_limiting_hop_without_size_correction_eV": [0.01, 0.22, 0.54, 0.66, 0.55, 0.21, 0.02], "limiting_hop_bows_by_Å": 0.3}}, "ground_state": {"method": "r²SCAN", "program": "dft", "energy_above_hull_meV_per_atom": 21, "magnetic_order": "ferromagnetic", "kind_of_order_is_decided_in_this_method": false}, "notes_on_the_results": {"notes": ["As the potential relaxes it, without DFT, the vacancy is lowest at Y1. It is 0.01 eV higher at Y2.", "For the vacancy, DFT's energy is that of a structure which the potential relaxed and DFT didn't, since DFT's forces on it were already small. The path that was followed crosses the crystal along c. With other hops, which only the potential followed here and puts no higher than the limiting one, a path crosses the crystal in the (1 −1 0) plane. Only hops between Y's own sites were tried, though in an alloy a path through another element's may be lower.", "The vacancy and the saddle were both started with a spin, and ended with none.", "On the potential's vacancy and saddle, r²SCAN found forces of 0.05 eV/Å (rms). Relaxing the saddle in r²SCAN moved atoms by up to 0.09 Å. That took 1 step for the saddle.", "Of 12 candidate hops, the potential has a finished band for 4. With no correction for the cell's size, it has the limiting hop's top at 0.66 eV. The lowest hops that this calculation left to the potential are one from Y1 to Y1, of 3.57 Å in the ab plane, with its top at 0.51 eV; one from Y2 to Y2, of 3.60 Å in the ab plane, at 0.66 eV. Those with no finished band include one from Y1 to Y2, of 4.01 Å along ⟨111⟩, whose roughly relaxed middle lies at 2.07 eV.", "Joining hops into one network in all three directions takes 0.70 eV, by a calculation that rests partly on structures which only the potential relaxed.", "In the supercell the potential has 0.66 eV for the saddle that limits its own easiest path, and on the same structures, with no atom moved, a second potential, MACE-MPA-0, has 0.50 eV.", "The remaining notes are on the crystal's structure and ground state.", "The magnetic order is undecided, since no order with opposed spins was tried. DFT often gives a metal weak moments that the real one lacks, so this one's may not be real."]}, "run_times": {"this_property": ["The learned potential PET-OMat, relaxations and nudged elastic bands for a vacancy's hops, then single points of the smaller cell in MACE-MPA-0 (55 atoms, at least 4 paths, minima and saddles relaxed again with 279 atoms): 1.9 min on 16 vCPUs (AMD EPYC).", "The learned potential PET-OMat, finite-difference Hessian to precondition DFT's steps, 4 runs (55 atoms): 18 to 23 s each on 4 vCPUs, summing to 78 s.", "r²SCAN single point, 14 runs (55 atoms, 4×4×4 k-mesh, spin-polarised): 9.3 to 18 min each on 16 vCPUs, summing to 3.3 h.", "Together these used 53 vCPU-hours."]}}